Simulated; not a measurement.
{"formula": "Sc2HCl3", "space_group": "C2/m", "property": "magnetic ground state among collinear orders", "method": {"name": "r²SCAN+rVV10", "program": "dft", "known_error": "On oxides and halides that come out as metals without a U in our tests, it told rightly whether a magnet has a net moment or is an antiferromagnet in 25 of 44, and gave moments to 32 of 38 that have no magnetic order. Its competing phases and elements may have used any of our builds. Put on one zero, their energies agreed within 0.13 meV per atom in nine of ten, but about one magnetic run in fifty ended in another state."}, "notes": ["The moments are spins alone, and a site's is that within a sphere whose radius is about 0.4 of its atom's shortest bond.", "A label such as Sc1 counts that element's sites, in the structure's order.", "The polarisation is averaged over about 0.1 eV.", "Without a U, r²SCAN+rVV10 can turn an insulating oxide or halide with moments into a metal.", "r²SCAN+rVV10 can give a metal moments that are too large, or that the real one lacks, and can choose the wrong order."], "caution": "Some of these results are doubtful; see the notes after them.", "structure": {"cell": {"a": 15.58, "b": 3.485, "c": 9.441, "beta": 109.66}, "sites": [["Sc", "4i", 0.0838, 0, 0.4659], ["Sc", "4i", 0.4097, 0, 0.223], ["H", "4i", 0.0515, 0, 0.656], ["Cl", "4i", 0.1435, 0, 0.9765], ["Cl", "4i", 0.2992, 0, 0.37], ["Cl", "4i", 0.4221, 0, 0.7417]], "relaxed_in": "r²SCAN+rVV10", "starting_structure": "a calculated one from the Alexandria database"}, "values": {"magnetic_order": "ferromagnetic", "kind_of_order_is_decided_in_this_method": false, "net_moment_μB_per_formula_unit": 1.0, "magnetisation_T": 0.097, "site_moments_μB": {"Sc1": 0.26, "Sc2": 0.22}, "spin_polarisation_at_fermi_level_percent": 99, "whole_band_gap_of_the_insulating_spin_eV": 1.12, "list_of_orders": [{"order": "parallel spins", "energy_meV_per_magnetic_atom": 0}, {"order": "spins opposed in none of the Sc1–Sc2 pairs at 3.39 Å, none of the Sc1–Sc1 pairs at 5.29 Å and all of the Sc2–Sc2 pairs at 5.60 Å", "energy_meV_per_magnetic_atom": 0.1}, {"order": "spins opposed in none of the Sc1–Sc2 pairs at 3.39 Å, all of the Sc1–Sc1 pairs at 5.29 Å and none of the Sc2–Sc2 pairs at 5.60 Å", "energy_meV_per_magnetic_atom": 0.4}]}, "ground_state": {"method": "r²SCAN+rVV10", "program": "dft", "energy_above_hull_meV_per_atom": 82}, "notes_on_the_results": {"notes": ["By their coarse meshes of k-points, the list's energies can be several meV off.", "The magnetic order is undecided, since the lowest states are too close to rank with confidence. One of them has opposed spins and no net moment, and the values are for another.", "This is the lowest state found from 31 collinear starts. The list's distances and energies, per Sc, are from rougher runs with fewer k-points, on the structure relaxed from parallel spins. With the two compared states relaxed and with the full k-points, the best other state lies 0.1 meV per Sc higher. The list leaves out further states, from +0.8 up.", "It is a half-metal, with its gap in the minority spin."]}}